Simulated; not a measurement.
{"formula": "Li4GaAl3O8", "space_group": "R-3m", "property": "electric field gradients and quadrupole couplings", "method": {"name": "r²SCAN", "program": "dft", "known_error": "In our tests on 74 crystals, 83 quadrupole couplings of various elements lay typically 10% from the measured ones, and within 25% four times in five, though small ones can be far off."}, "notes": ["The gradients are for atoms at rest. Vzz is the tensor's principal value of largest size. A coupling is the size of eQVzz/h, for the isotope's tabulated quadrupole moment Q (Stone, IAEA, INDC(NDS)-0833, 2021). A site's number counts its element's sites in the structure's order.", "The remaining notes are on the crystal's structure and ground state.", "The gap in r²SCAN is typically 20 to 30% too narrow, by our tests."], "structure": {"cell": {"a": 5.653, "c": 14.229}, "sites": [["Li", "3a", 0, 0, 0], ["Li", "9e", 0.5, 0, 0], ["Ga", "3b", 0, 0, 0.5], ["Al", "9d", 0.5, 0, 0.5], ["O", "6c", 0, 0, 0.2385], ["O", "18h", 0.1623, 0.8377, 0.0939]], "relaxed_in": "r²SCAN", "starting_structure": "a calculated one from the Alexandria database"}, "values": {"sites": {"Li1": {"Vzz_1e21_V_per_m2": 0.0}, "Li2": {"Vzz_1e21_V_per_m2": 0.035, "asymmetry": 0.15, "isotope": "7Li", "quadrupole_coupling_size_MHz": 0.034, "highest_NQR_line_MHz": 0.017}, "Ga": {"Vzz_1e21_V_per_m2": 2.09, "asymmetry": 0.0, "isotope": "69Ga", "quadrupole_coupling_size_MHz": 8.63, "highest_NQR_line_MHz": 4.31}, "Al": {"Vzz_1e21_V_per_m2": 0.6, "asymmetry": 0.27, "Vzz_axis": "at 65° to its shortest bond (to O)", "isotope": "27Al", "quadrupole_coupling_size_MHz": 2.14, "highest_NQR_line_MHz": 0.634}, "O1": {"Vzz_1e21_V_per_m2": -1.69, "asymmetry": 0.0, "isotope": "17O", "quadrupole_coupling_size_MHz": 1.05, "highest_NQR_line_MHz": 0.314}, "O2": {"Vzz_1e21_V_per_m2": -1.77, "asymmetry": 0.73, "isotope": "17O", "quadrupole_coupling_size_MHz": 1.09, "highest_NQR_line_MHz": 0.302}}}, "ground_state": {"method": "r²SCAN", "program": "dft", "energy_above_hull_meV_per_atom": 18, "magnetic_order": "none"}, "notes_on_the_results": {"notes": ["By Löwdin's projections, Al's p orbital along the axis of Vzz holds 0.46 electrons, and the two across it 0.43 each on average. These counts move charge from anions to cations, so they compare only between sites with like neighbours, and to about 0.03 electron. In our tests an imbalance of under 0.2 electron followed the gradient poorly.", "At Li1, Vzz is under 0.005 in size, and is counted as zero."]}, "run_times": {"this_property": ["r²SCAN single point with electric field gradients (16 atoms, 7×7×7 k-mesh): 10 s on 4 vCPUs (Intel Xeon).", "r²SCAN single point (16 atoms, 7×7×7 k-mesh): 13 s on 4 vCPUs (Intel Xeon).", "Together these used 92 vCPU-seconds."]}}